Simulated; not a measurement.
{"formula": "CaGe2O5", "space_group": "Pbam", "property": "phonon spectrum", "method": {"name": "harmonic phonons by finite displacements in r²SCAN", "program": "The DFT code for the forces and phonopy 4.13 for the interpolation, with our own scripts for the force constants and sums", "known_error": "In our tests of r²SCAN on insulators without moments, the highest optical frequency at Γ, without any longitudinal shift, was typically 1.3% from the measured one (91 crystals) and the entropy at 298 K 1.2% (62), with nine in ten within about 6 and 4%, but one soft polar mode was 30% too low."}, "notes": ["The force constants are from frozen waves at 8 distinct wavevectors, on a superlattice that is at least 11 Å across.", "The LO–TO splitting is from Born charges and ε∞ found by perturbation theory with r²SCAN.", "The sums over the modes are given whether or not the crystal survives to each temperature, and leave out anharmonicity and thermal expansion.", "An instability between the calculated wavevectors could be missed, as could a weak one to a uniform strain.", "The Debye temperature is that of a Debye spectrum with the same mean frequency, and can lie far from the usual one, which rests on the sound waves.", "The dispersion's lines are in the reciprocal axes of the conventional cell, and run from Γ up to the wave that doubles the primitive cell. A point with * is interpolated, which is least sure for the lowest branches, and can make a real mode imaginary. At ζ = 0 the longitudinal modes have their shift for that direction. Only the lowest and the highest modes are listed, and … stands for the rest.", "Wavevectors q are in the reciprocal axes of the conventional cell.", "The remaining notes are on the crystal's structure and ground state.", "The measured crystal that matches it was made under high pressure, and may be only metastable at normal pressure.", "The gap in r²SCAN is typically 20 to 30% too narrow, by our tests."], "values": {"has_imaginary_modes": false, "highest_frequency_cm-1": 794, "optical_frequencies_at_gamma_cm-1": [123, 131, 133, 139, 150, 170, 176, 185, 188, 190, 193, 196, 197, 197, 206, 225, 226, 228, 228, 247, 249, 251, 253, 255, 255, 256, 263, 269, 276, 278, 286, 289, 305, 307, 308, 310, 315, 332, 336, 344, 355, 374, 380, 381, 386, 411, 413, 416, 420, 428, 432, 432, 447, 462, 466, 467, 471, 487, 493, 494, 499, 500, 500, 501, 504, 526, 528, 533, 538, 548, 548, 561, 581, 582, 585, 605, 608, 648, 653, 661, 669, 691, 692, 696, 702, 706, 728, 733, 755, 764, 769, 792, 793], "frequencies_at_zone_boundary_cm-1": {"q = (0, 1/2, 0)": [80, 80, 82, 82, 137, 137, 150, 150, 162, 162, 162, 162, 199, 199, 202, 202, 215, 215, 221, 221, 231, 231, 234, 234, 250, 250, 252, 252, 265, 265, 280, 280, 282, 282, 300, 300, 301, 301, 315, 315, 319, 319, 362, 362, 393, 393, 397, 397, 407, 407, 412, 412, 436, 436, 443, 443, 446, 446, 450, 450, 477, 477, 493, 493, 508, 508, 528, 528, 539, 539, 555, 555, 573, 573, 577, 577, 605, 605, 608, 608, 654, 654, 654, 654, 689, 689, 717, 717, 729, 729, 748, 748, 782, 782, 792, 792], "q = (1/2, 0, 0)": [89, 89, 89, 89, 128, 128, 160, 160, 166, 166, 176, 176, 178, 178, 185, 185, 198, 198, 221, 221, 237, 237, 237, 237, 252, 252, 259, 259, 265, 265, 272, 272, 282, 282, 299, 299, 300, 300, 324, 324, 341, 341, 363, 363, 380, 380, 397, 397, 398, 398, 427, 427, 434, 434, 445, 445, 465, 465, 465, 465, 493, 493, 499, 499, 500, 500, 518, 518, 524, 524, 532, 532, 536, 536, 582, 582, 594, 594, 628, 628, 650, 650, 684, 684, 686, 686, 705, 705, 730, 730, 751, 751, 765, 765, 794, 794], "q = (1/2, 0, 1/2)": [98, 98, 125, 125, 135, 135, 148, 148, 171, 171, 182, 182, 197, 197, 198, 198, 219, 219, 232, 232, 244, 244, 249, 249, 252, 252, 256, 256, 267, 267, 277, 277, 290, 290, 291, 291, 297, 297, 320, 320, 334, 334, 349, 349, 359, 359, 374, 374, 404, 404, 420, 420, 436, 436, 451, 451, 462, 462, 480, 480, 481, 481, 504, 504, 516, 516, 518, 518, 532, 532, 536, 536, 566, 566, 589, 589, 594, 594, 639, 639, 647, 647, 666, 666, 711, 711, 712, 712, 733, 733, 743, 743, 750, 750, 782, 782], "q = (1/2, 1/2, 0)": [101, 101, 102, 102, 123, 123, 133, 133, 178, 178, 179, 179, 184, 184, 189, 189, 215, 215, 230, 230, 231, 231, 231, 231, 253, 253, 254, 254, 262, 262, 270, 270, 281, 281, 282, 282, 304, 304, 320, 320, 326, 326, 369, 369, 379, 379, 397, 397, 413, 413, 425, 425, 430, 430, 436, 436, 446, 446, 453, 453, 485, 485, 498, 498, 511, 511, 520, 520, 530, 530, 533, 533, 583, 583, 590, 590, 600, 600, 621, 621, 654, 654, 658, 658, 674, 674, 717, 717, 733, 733, 746, 746, 775, 775, 793, 793], "q = (0, 0, 1/2)": [105, 110, 114, 119, 140, 142, 152, 157, 175, 178, 181, 185, 191, 192, 202, 208, 216, 221, 221, 221, 236, 237, 240, 246, 247, 249, 257, 259, 270, 278, 279, 280, 281, 283, 287, 304, 305, 322, 323, 329, 330, 330, 336, 342, 345, 356, 364, 380, 406, 416, 424, 425, 428, 438, 446, 452, 462, 464, 467, 471, 473, 500, 503, 506, 511, 516, 527, 536, 538, 541, 541, 547, 554, 571, 576, 587, 594, 606, 618, 632, 635, 642, 670, 686, 688, 709, 711, 719, 733, 733, 746, 750, 750, 754, 783, 787], "q = (1/2, 1/2, 1/2)": [116, 116, 133, 133, 144, 144, 147, 147, 157, 157, 176, 176, 179, 179, 200, 200, 218, 218, 237, 237, 239, 239, 248, 248, 257, 257, 260, 260, 279, 279, 280, 280, 296, 296, 297, 297, 308, 308, 309, 309, 316, 316, 337, 337, 368, 368, 369, 369, 421, 421, 423, 423, 431, 431, 441, 441, 463, 463, 470, 470, 481, 481, 506, 506, 515, 515, 521, 521, 530, 530, 541, 541, 546, 546, 598, 598, 628, 628, 629, 629, 650, 650, 668, 668, 686, 686, 721, 721, 736, 736, 742, 742, 755, 755, 781, 781], "q = (0, 1/2, 1/2)": [129, 129, 134, 134, 141, 141, 145, 145, 165, 165, 172, 172, 195, 195, 196, 196, 216, 216, 226, 226, 230, 230, 244, 244, 255, 255, 258, 258, 281, 281, 282, 282, 296, 296, 299, 299, 305, 305, 307, 307, 321, 321, 335, 335, 368, 368, 390, 390, 407, 407, 417, 417, 431, 431, 446, 446, 463, 463, 464, 464, 489, 489, 504, 504, 512, 512, 516, 516, 536, 536, 554, 554, 564, 564, 574, 574, 603, 603, 640, 640, 653, 653, 680, 680, 684, 684, 721, 721, 732, 732, 747, 747, 748, 748, 787, 787]}, "dispersion_cm-1": {"(ζ, 0, 0)": {"ζ = 0": [0, 0, 0, 123, 131, 133, 139, 150, 170, 176, 185, 188, 190, 194, 196, 197, 197, "…", 743, 755, 769, 769, 792, 793], "ζ = 1/4*": [46, 48, 73, 120, 121, 130, 147, 155, 168, 168, 185, 186, 186, 187, 188, "…", 754, 766, 767, 793, 793], "ζ = 1/2": [89, 89, 89, 89, 128, 128, 160, 160, 166, 166, 176, 176, 178, 178, 185, 185, 198, 198, 221, 221, 237, 237, 237, 237, 252, 252, 259, 259, 265, 265, "…", 705, 705, 730, 730, 751, 751, 765, 765, 794, 794]}, "(0, ζ, 0)": {"ζ = 0": [0, 0, 0, 123, 131, 133, 139, 150, 170, 176, 185, 188, 190, 193, 196, 197, 197, "…", 764, 769, 789, 792, 793], "ζ = 1/4*": [42, 43, 82, 110, 116, 129, 150, 153, 157, 166, 170, 188, 192, 193, 203, "…", 756, 775, 787, 792, 793], "ζ = 1/2": [80, 80, 82, 82, 137, 137, 150, 150, 162, 162, 162, 162, 199, 199, 202, 202, 215, 215, 221, 221, 231, 231, 234, 234, 250, 250, 252, 252, 265, 265, 280, 280, "…", 717, 717, 729, 729, 748, 748, 782, 782, 792, 792]}, "(0, 0, ζ)": {"ζ = 0": [0, 0, 0, 123, 131, 133, 139, 150, 170, 176, 185, 188, 190, 193, 196, 197, 197, "…", 755, 764, 769, 792, 793], "ζ = 1/4*": [58, 60, 116, 120, 131, 145, 157, 164, 170, 171, 178, 181, 187, 197, 200, "…", 751, 759, 762, 788, 789], "ζ = 1/2": [105, 110, 114, 119, 140, 142, 152, 157, 175, 177, 181, 185, 191, 192, 202, "…", 750, 750, 754, 783, 787]}}, "density_of_states": {"bin_width_cm-1": 40, "percent_of_modes": [0, 1, 3, 5, 7, 7, 10, 8, 5, 4, 6, 7, 5, 7, 4, 3, 4, 3, 6, 3]}, "mean_frequency_cm-1": 410, "mean_frequency_by_element_cm-1": {"Ca": 244, "Ge": 288, "O": 492}, "debye_temperature_of_the_mean_frequency_K": 786, "widest_gap_cm-1": 0, "zero_point_energy_meV_per_atom": 76.2, "vibrational_free_energy_meV_per_atom": {"50 K": 76, "100 K": 75, "200 K": 69, "298 K": 57, "600 K": -16, "1000 K": -166}, "vibrational_entropy_J_per_K_mol_atoms": {"50 K": 0.5, "100 K": 2.7, "200 K": 9.1, "298 K": 15.4, "600 K": 29.9, "1000 K": 41.9}, "isochoric_heat_capacity_J_per_K_mol_atoms": {"50 K": 1.4, "100 K": 5.7, "200 K": 13.4, "298 K": 17.9, "600 K": 22.7, "1000 K": 24.1}, "isochoric_specific_heat_at_298_K_J_per_g_K": 0.539, "mean_on_site_force_constant_N_per_m": {"Ca": 156, "Ge": 450, "O": 258}, "rms_displacement_along_one_axis_at_298_K_Å": {"Ca": 0.069, "Ge": 0.055, "O": 0.07}, "rms_displacement_along_one_axis_at_0_K_Å": {"Ca": 0.044, "Ge": 0.033, "O": 0.052}, "rms_displacement_by_axis_at_298_K_Å": {"Ca": {"a": 0.073, "b": 0.063, "c": 0.071}, "Ge": {"a": 0.059, "b": 0.053, "c": 0.052}, "O": {"a": 0.077, "b": 0.069, "c": 0.064}}}, "structure": {"cell": {"a": 7.314, "b": 8.294, "c": 5.722}, "sites": [["Ca", "4g", 0.1352, 0.3337, 0], ["Ge", "4e", 0, 0, 0.2466], ["Ge", "4h", 0.1086, 0.6458, 0.5], ["O", "4f", 0, 0.5, 0.2918], ["O", "4g", 0.1573, 0.0552, 0], ["O", "4h", 0.1567, 0.0719, 0.5], ["O", "8i", 0.1057, 0.7926, 0.2602]], "relaxed_in": "r²SCAN", "starting_structure": "a measured one from the Crystallography Open Database"}, "ground_state": {"method": "r²SCAN", "program": "dft", "energy_above_hull_meV_per_atom": 0, "magnetic_order": "none"}, "notes_on_the_results": {"notes": ["The optical frequencies at Γ are without the shift of the longitudinal modes, which takes none above the highest.", "The zone's boundary is listed only where a wave doubles the cell. The softest mode there has 54% of its kinetic energy on Ge, 30% on O and 17% on Ca, and moves the atoms mostly along a.", "The spectrum has no gap wider than 6 cm⁻¹."]}, "run_times": {"this_property": ["r²SCAN single point (32 atoms, 32 k-points): 28 s on 4 vCPUs (AMD EPYC).", "r²SCAN single point, 122 runs: from 11 s (32 atoms, 32 k-points) to 35 s (64 atoms, 16 k-points) on 16 vCPUs, summing to 43 min.", "r²SCAN DFPT permittivity and Born charges with their ground state (32 atoms, 24 k-points, further k-points of its own for the field's response): 35 s on 16 vCPUs (AMD EPYC).", "phonopy, phonon spectrum and thermal properties from given force constants (32 atoms): 6 s on 4 vCPUs (AMD EPYC).", "phonopy, phonon density of states from given force constants (32 atoms): 3 s on 4 vCPUs (AMD EPYC).", "phonopy, phonon dispersion from given force constants (32 atoms): 2 s on 4 vCPUs (AMD EPYC).", "Together these used 12 vCPU-hours."]}}